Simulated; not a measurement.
{"formula": "CeAu4Zn2", "space_group": "I4/mmm", "property": "magnetic ground state among collinear orders", "method": {"name": "r²SCAN", "program": "dft", "known_error": "On compounds of Ce, Yb and the actinides in our tests, it told rightly whether a magnet has a net moment or is an antiferromagnet in 29 of 41, and gave moments to 30 of 43 that have no magnetic order."}, "notes": ["The moments are spins alone, and a site's is that within a sphere whose radius is about 0.4 of its atom's shortest bond.", "r²SCAN leaves the 4f electron of trivalent Ce at the Fermi level, which can make an insulator a metal. A partly filled 4f shell has several states in r²SCAN, and a calculation can end in one that is up to 0.1 eV per atom above the lowest.", "r²SCAN can give a metal moments that are too large, or that the real one lacks, and can choose the wrong order.", "The moment on Ce is the spin alone, without the orbital moment, which opposes the spin and is usually larger."], "caution": "Some of these results are doubtful; see the notes after them.", "structure": {"cell": {"a": 7.007, "c": 5.343}, "sites": [["Ce", "2a", 0, 0, 0], ["Au", "8h", 0.3017, 0.3017, 0], ["Zn", "4d", 0, 0.5, 0.25]], "relaxed_in": "r²SCAN", "starting_structure": "a calculated one from the Materials Project"}, "values": {"magnetic_order": "antiferromagnetic", "kind_of_order_is_decided_in_this_method": true, "net_moment_μB_per_formula_unit": 0.0, "site_moments_μB": {"Ce": [0.92, -0.92]}, "list_of_orders": [{"order": "the ground state's order (spins opposed in none of the Ce–Ce pairs at 5.34 Å, all at 5.63 Å and none at 7.01 Å)", "energy_meV_per_magnetic_atom": -76}, {"order": "spins opposed in none of the Ce–Ce pairs at 5.34 Å, half at 5.63 Å and all at 7.01 Å", "energy_meV_per_magnetic_atom": -74}, {"order": "spins opposed in all of the Ce–Ce pairs at 5.34 Å, half at 5.63 Å and all at 7.01 Å", "energy_meV_per_magnetic_atom": -9.2}, {"order": "spins opposed in all of the Ce–Ce pairs at 5.34 Å, half at 5.63 Å and none at 7.01 Å", "energy_meV_per_magnetic_atom": -6.2}, {"order": "parallel spins", "energy_meV_per_magnetic_atom": 0}]}, "ground_state": {"method": "r²SCAN", "program": "dft", "energy_above_hull_meV_per_atom": 0}, "notes_on_the_results": {"notes": ["By their coarse meshes of k-points, the list's energies can be several meV off.", "Spins are parallel out to 5.34 Å, and opposed in all of the Ce–Ce pairs at 5.63 Å and in none at 7.01 Å. The spins form alternating (100) layers, 3.5 Å apart.", "This is the lowest state found from seven collinear starts. The list's distances and energies, per Ce, are from rougher runs with fewer k-points, on the structure relaxed from parallel spins. With the two compared states relaxed and with the full k-points, this state lies 4.0 meV per Ce below parallel spins. The list leaves out further states, from −4.0 up.", "The list's differences are far larger than the final runs', so its states probably have other fillings of the orbitals, and those differences aren't couplings of the spins.", "Its bands and formation energy have no values with spin–orbit coupling, since the further runs for that didn't find the crystal's magnetic state again.", "The sizes of their spin moments in μB with the coupling, and in brackets without it, are: Ce 0.82 (0.96)."]}}